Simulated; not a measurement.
{"formula": "Pt5Au", "space_group": "P4/mmm", "property": "optical response and colour of a metal", "method": {"name": "r²SCAN", "program": "dft", "known_error": "In our tests on 21 metals, its reflectance near 633 nm missed the measured one by 4 percentage points in the median, but by 19 to 28 in copper, TiN and AuAl₂, and in an earlier test by 38 in VN."}, "notes": ["The spectrum is that of independent particles, without local fields or spin–orbit coupling. The free electrons' damping isn't calculated, but taken as 0.1 eV. The transitions between bands are smeared by 0.1 eV, and their lifetimes, which would smooth peaks and dips, are left out.", "A reflectance is a flat surface's at normal incidence, and the colour is that of its mirror reflection in daylight. They and ε are means over polarisations. The film is free-standing and has that mean ε, and the sunlight is AM1.5G. The sphere is far smaller than the wavelength, and a value for a range is a mean over photon energy.", "These are the figures of the magnetic order that is given, and can change much with that order. The plasma energy and colour can be far off if the moments are false.", "The lowest plasmon is taken as the first energy at which ε₁ rises through zero with an ε₂ under 2, or under 5 if that zero is sharp."], "caution": "The crystal's structure or ground state is in some doubt; see the notes after the results.", "structure": {"cell": {"a": 2.802, "c": 11.965}, "sites": [["Pt", "1a", 0, 0, 0], ["Pt", "2g", 0, 0, 0.3255], ["Pt", "2h", 0.5, 0.5, 0.1625], ["Au", "1d", 0.5, 0.5, 0.5]], "relaxed_in": "r²SCAN", "starting_structure": "a calculated one from the Alexandria database"}, "values": {"unscreened_plasma_energy_of_free_electrons_eV": 6.56, "least_unscreened_plasma_energy_over_polarisations_eV": 5.89, "polarisation_of_plasmon_and_onset": "across c", "lowest_plasmon_eV": null, "interband_onset_eV": null, "reflectance_percent": {"450 nm": 67, "550 nm": 73, "633 nm": 75, "650 nm": 76}, "permittivity_at_633_nm": {"ε1": -20, "ε2": 21}, "interband_ε2": {"0.5 eV": 150, "0.75 eV": 77, "1 eV": 50, "1.25 eV": 39, "1.5 eV": 29, "2 eV": 20, "3 eV": 11, "5 eV": 4.5}, "plasmonic_quality_−ε1/ε2_at_633_nm": 0.95, "colour_CIELAB": {"L*": 88, "a*": 0, "b*": 5, "C*": 5}, "sunlight_absorbed_by_an_opaque_piece_percent": 22, "daylight_through_a_10_nm_film_percent": 20, "width_of_hyperbolic_range_eV": 0.0, "absorption_of_a_small_sphere_in_water_um2_per_um3": {"400 to 700 nm": 13, "700 to 1350 nm": 2.3}, "mean_interband_ε2_from_800_to_2500_nm": 61}, "ground_state": {"method": "r²SCAN", "program": "dft", "energy_above_hull_meV_per_atom": 26, "magnetic_order": "ferromagnetic", "kind_of_order_is_decided_in_this_method": false}, "notes_on_the_results": {"notes": ["The free electrons' plasma energy is 6.56 eV (6.9 across c and 5.9 along c). The plasmon is given for light polarised across c, where the crystal conducts best. That polarisation's ε₁ first rises through zero at 5.84 eV, but with an ε₂ of 3.8 that is too damped to count as a plasmon. With such a loss a zero counts only if its width is under a fifth of its energy, and this one's width is 3.67 eV. That polarisation has no plasmon up to 24 eV.", "For light polarised across c, the ε₂ of the transitions between bands is already over 1 at 0.3 eV, the lowest energy that is looked at, so no onset is given.", "At 633 nm, depending on the polarisation, it reflects 76% across c and 74% along c, a contrast of 2 points.", "The absorption of a small sphere of it in water has no strong, clear peak between 0.5 and 5 eV, but rises to 108 μm² per μm³ by 5 eV. The sphere's plasmon needs ε₁ near −3.5 and a small ε₂.", "From 5.84 eV to 5.96 eV, ε₁ is negative for one polarisation and positive for another. But to count as hyperbolic it has to be larger in size than ε₂ in both, and no such range is 0.05 eV wide. Within that stretch it comes nearest at 5.90 eV, where ε is 0.12 + 3.8i across c and −0.12 + 3.7i along c.", "The remaining notes are on the crystal's structure and ground state.", "The magnetic order is undecided, since the lowest states are too close to rank with confidence. DFT often gives a metal weak moments that the real one lacks, so this one's may not be real.", "The ground state leaves out spin–orbit coupling, which is strong on Pt, and can change or remove the moments, and with them the order and any gap."]}, "run_times": {"this_property": ["r²SCAN single point with independent-particle optics (6 atoms, 972 k-points, 112 bands, k·p interpolation between the k-points, spin-polarised): 3.0 min on 4 vCPUs (AMD EPYC)."]}}